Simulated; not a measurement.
{"formula": "NaOH", "space_group": "P2_1/m", "property": "band gap under pressure", "method": {"name": "r²SCAN+rVV10, from cells of slightly less and more volume with the shape and atoms relaxed, at 0 K", "program": "dft", "known_error": "In our tests of r²SCAN on nine mostly stiff crystals without moments, the gap's dE/d ln V was on average 1.0 eV from the measured one and its dE/dP 7 meV per GPa, though a soft crystal's error per GPa can be many times that."}, "notes": ["The remaining notes are on the crystal's structure and ground state.", "The gap in r²SCAN+rVV10 is typically 20 to 30% too narrow, by our tests."], "values": {"gap_slope_with_pressure_meV_per_GPa": 187, "gap_slope_with_log_volume_eV": -5.74, "least_direct_gap_slope_with_log_volume_eV": -5.74, "hydrostatic_bulk_modulus_GPa": 30.6}, "structure": {"cell": {"a": 3.328, "b": 3.47, "c": 5.14, "beta": 101.31}, "sites": [["Na", "2e", 0.1919, 0.25, 0.301], ["O", "2e", 0.2914, 0.25, 0.758], ["H", "2e", 0.5072, 0.25, 0.9131]], "relaxed_in": "r²SCAN+rVV10", "starting_structure": "a calculated one from the Materials Project"}, "ground_state": {"method": "r²SCAN+rVV10", "program": "dft", "energy_above_hull_meV_per_atom": 10, "band_gap_eV": 4.23, "magnetic_order": "none"}, "notes_on_the_results": {"notes": ["With 2% less and more volume (steps of 0.02 in ln V), and the shape and atoms relaxed, the pressure changes by +0.71 and −0.52 GPa, which is a bulk modulus of 30.6 GPa. Each 1% of volume changes a by 0.29%, b by −0.11% and c by 0.90%, and the angles too.", "The r²SCAN+rVV10 gap changes by +113 meV when squeezed and by −116 meV when stretched, so dE/d ln V is −5.74 eV and dE/dP is 187.5 meV per GPa.", "The gap stays direct, so the least direct gap has nearly the same slope.", "The remaining notes are on the crystal's structure and ground state.", "The crystal lies 10 meV per atom above another structure of this formula, one from the Materials Project in space group Pbcm."]}, "run_times": {"this_property": ["r²SCAN+rVV10 relaxation in a fixed cell, 9 runs (6 atoms, 616 k-points): from 6 s (1 step) to 11 s (5 steps) on 16 vCPUs (AMD EPYC), summing to 78 s.", "r²SCAN+rVV10 single point with band energies, 3 runs (6 atoms, 168 k-points, bands at 134 k-points): 6 to 7 s each on 4 vCPUs (AMD EPYC), summing to 19 s.", "Together these used 22 vCPU-minutes."]}}